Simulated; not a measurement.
{"material": "amorphous As₃₃Te₆₇", "family": "selector and phase-change alloys", "design": {"base": "Te", "second": "As", "second_percent": 33, "third": null, "third_percent": 0, "fourth": null, "fourth_percent": 0}, "nominal_atomic_percent": {"As": 33.0, "Te": 67.0}, "method": "One cell of this glass, which learned potentials quenched from the melt and DFT then relaxed. One cell's values scatter about the glass's. The melts were cooled under a load, which was chosen to bring six trial glasses near their measured densities. So fast a quench leaves more disorder than a real glass has, and the composition may really crystallise or unmix. VASP then calculated the cells in r²SCAN+rVV10 at one k-point, without spin. A cell counts as relaxed if no force is over 0.15 eV/Å. A learned potential proposes how the ions follow a strain or a field, and directions in which it slides are pinned. That can leave one cell's modulus a fifth too high. The moduli are Voigt's averages, an upper bound. Neighbours are counted within 0.4 Å of the sum of their covalent radii but not across four-membered rings, and their means are over the atoms. The mean bond length averages each kind of bond's median. The formation energy is from the elements' crystals and molecules, whose runs had their own cutoff and k-meshes, with no correction. The electrons' responses are plain r²SCAN's. The spectrum is of independent electrons on a finer mesh, with the empty bands raised by HSE06's shift. Tauc's line is fitted where α is 100,000 to 400,000 per cm. The index is at 1550 nm, from that spectrum alone. The index leaves out the defects' absorption, below the Tauc gap or under 0.25 eV in r²SCAN. A nearly gapless cell's index can be a fifth from the others'.", "check_against_measurements": {"summary": "Against measurements on chalcogenide films and glasses, this method's mean error, and its root-mean-square error in a change, were: density 3% low and 4% (32 cases, and 1 with no value); Young's modulus 14% low and 20% (32 cases); index 7% high and 11% (18 cases); dielectric constant κ 4% high and 24% (8 cases, and 2 with no value); Tauc gap 22% low and 29% (27 cases). Over amorphous materials of all sorts, they were 1% high and 2% for 50 bond lengths, and 1% high and 13% for 53 coordination numbers. Between like materials the Tauc gap did no better than predicting no change. There were too few cases to judge dielectric constant κ. No formation energy or thermal conductivity was compared.", "properties": {"density": {"bar": "met", "least_change_taken_as_resolved": "10%"}, "Young's modulus": {"bar": "missed, with an error in a change of 20%, against a bar of 13% and 44% for predicting no change", "least_change_taken_as_resolved": "22%"}, "refractive index": {"bar": "missed, with an error in a change of 11%, against a bar of 3.5% and 22% for predicting no change", "least_change_taken_as_resolved": "13%"}, "mean bond length": {"bar": "missed, with an error in a change of 2.7% among films, against a bar of 2% and 22% for predicting no change", "least_change_taken_as_resolved": "4%"}, "mean coordination number": {"bar": "missed, with an error in a change of 13% (15% among films), against a bar of 10% and 69% for predicting no change", "least_change_taken_as_resolved": "17%"}}, "failed": {"Tauc gap, between like materials": "an error in a change of 29%, against a bar of 9% and 24% for predicting no change"}}, "atoms_in_the_cell": {"As": 34, "Te": 69}, "density_g_per_cm3": 5.551, "youngs_modulus_gpa": 19.219, "mean_coordination": 2.427, "mean_bond_length_angstrom": 2.697, "formation_energy_ev_per_atom": 0.115, "bulk_modulus_gpa": 15.4, "shear_modulus_gpa": 7.437, "failures": [], "structure_from_the_learned_potential": {"cubic_cell_side_angstrom": 14.864, "positions_angstrom": {"As": [[0.715, 12.655, 5.277], [0.316, 5.573, 2.413], [2.668, 11.656, 12.039], [14.284, 11.386, 3.63], [1.265, 3.644, 3.655], [0.187, 2.89, 9.142], [6.532, 8.193, 13.602], [1.809, 14.427, 3.94], [11.226, 2.833, 8.224], [14.59, 7.121, 9.255], [12.864, 3.222, 14.701], [5.183, 2.926, 14.227], [7.265, 8.522, 3.779], [12.156, 4.986, 10.927], [1.306, 9.796, 11.159], [10.822, 8.605, 13.091], [7.604, 8.708, 7.398], [14.283, 6.932, 13.006], [9.618, 12.128, 13.586], [9.4, 11.532, 9.541], [10.527, 0.054, 11.646], [9.118, 8.993, 5.434], [3.128, 12.126, 1.823], [7.565, 5.941, 13.612], [10.544, 11.349, 2.419], [4.82, 2.897, 4.914], [0.678, 5.812, 11.198], [7.3, 0.011, 13.765], [14.256, 3.713, 11.363], [12.883, 5.384, 8.599], [1.563, 6.362, 7.703], [11.613, 6.836, 14.629], [9.733, 14.59, 14.018], [1.198, 14.479, 14.369]], "Te": [[5.449, 10.366, 10.156], [13.923, 8.354, 6.262], [7.92, 0.656, 8.694], [12.784, 4.442, 2.144], [13.068, 8.919, 11.779], [12.658, 10.683, 6.996], [1.547, 8.674, 4.114], [14.503, 0.826, 3.35], [6.958, 13.259, 11.696], [8.864, 12.298, 5.651], [14.19, 12.049, 8.914], [3.353, 12.65, 9.605], [12.471, 3.048, 5.465], [3.398, 5.036, 4.355], [10.604, 9.358, 8.768], [3.604, 7.913, 8.615], [4.457, 13.781, 6.436], [10.214, 5.842, 7.912], [12.9, 0.584, 0.279], [7.222, 2.37, 12.618], [13.234, 8.375, 1.261], [10.122, 3.28, 10.666], [1.691, 5.152, 0.196], [9.358, 6.717, 1.14], [5.998, 5.69, 11.343], [9.146, 3.31, 1.909], [9.349, 1.78, 6.66], [6.464, 11.048, 3.739], [12.951, 0.757, 12.357], [4.936, 1.418, 2.751], [5.725, 2.471, 8.505], [3.739, 13.788, 14.731], [9.704, 6.832, 11.49], [0.529, 11.903, 1.274], [6.695, 4.79, 7.448], [11.306, 12.308, 11.501], [1.557, 0.828, 10.176], [5.545, 8.197, 5.765], [10.402, 13.298, 7.839], [3.898, 4.099, 12.236], [6.665, 14.659, 4.305], [13.559, 0.606, 6.211], [5.888, 5.082, 0.688], [0.375, 12.769, 12.499], [2.265, 2.548, 1.124], [7.03, 4.342, 4.69], [12.195, 13.018, 3.657], [2.796, 11.02, 5.28], [1.42, 8.292, 14.082], [14.596, 4.798, 5.764], [12.702, 0.785, 9.048], [3.814, 8.108, 2.483], [1.644, 1.76, 12.852], [3.95, 9.997, 0.468], [6.784, 12.079, 1.167], [11.746, 11.38, 0.079], [8.215, 9.216, 0.559], [3.092, 7.962, 11.644], [7.015, 11.28, 7.718], [9.97, 6.42, 5.271], [4.763, 14.814, 10.844], [11.53, 9.033, 3.305], [10.237, 3.281, 14.149], [2.467, 0.772, 6.208], [10.626, 1.322, 3.047], [1.623, 10.161, 8.546], [8.635, 14.261, 2.203], [2.521, 4.264, 8.892], [7.698, 9.033, 11.361]]}}, "structure_relaxed_by_dft": {"cubic_cell_side_angstrom": 15.031, "positions_angstrom": {"As": [[0.741, 12.649, 5.27], [0.277, 5.922, 2.438], [2.688, 11.701, 12.121], [14.482, 11.359, 3.594], [1.205, 4.139, 3.881], [0.207, 2.885, 9.384], [6.544, 8.156, 13.938], [2.018, 14.387, 4.019], [11.427, 2.678, 8.386], [14.657, 7.23, 9.34], [12.955, 3.294, 0.127], [5.274, 2.844, 14.197], [7.341, 8.612, 3.815], [12.261, 5.069, 11.003], [1.285, 9.813, 11.303], [10.966, 8.8, 13.192], [7.702, 8.747, 7.413], [14.47, 7.047, 13.16], [9.709, 12.286, 13.636], [9.604, 11.591, 9.637], [10.987, 0.297, 11.528], [9.256, 9.018, 5.468], [3.047, 12.166, 1.804], [7.642, 5.95, 13.647], [10.717, 11.646, 2.388], [4.742, 3.141, 5.056], [0.599, 5.919, 11.28], [7.195, 14.999, 13.755], [14.323, 3.84, 11.562], [12.988, 5.459, 8.661], [1.433, 6.407, 7.754], [11.703, 6.899, 14.61], [9.573, 14.669, 14.311], [1.233, 14.596, 14.541]], "Te": [[5.463, 10.474, 10.079], [14.116, 8.607, 6.277], [7.973, 0.601, 8.861], [12.854, 4.864, 2.247], [13.251, 9.08, 11.954], [12.763, 10.875, 7.081], [1.664, 8.784, 4.106], [0.029, 0.928, 3.563], [7.033, 13.404, 11.685], [9.0, 12.462, 5.662], [14.386, 12.216, 9.033], [3.373, 12.626, 9.651], [12.608, 2.961, 5.262], [3.425, 5.384, 4.49], [10.984, 9.451, 8.864], [3.618, 8.064, 8.648], [4.914, 13.875, 6.412], [10.396, 5.875, 7.982], [12.868, 0.654, 0.619], [7.307, 2.332, 12.605], [13.266, 8.528, 1.04], [10.228, 3.343, 10.643], [1.647, 5.2, 0.311], [9.525, 6.684, 1.04], [6.061, 5.619, 11.436], [9.241, 3.061, 2.19], [9.518, 1.677, 6.863], [6.555, 11.159, 3.724], [13.211, 0.805, 12.897], [4.843, 1.543, 2.947], [5.787, 2.416, 8.553], [3.726, 13.899, 14.935], [9.609, 7.487, 11.293], [0.509, 11.89, 1.204], [6.737, 4.807, 7.632], [11.446, 12.582, 11.588], [1.558, 0.888, 10.496], [5.615, 8.34, 5.802], [10.474, 13.385, 7.912], [3.878, 4.12, 12.381], [6.658, 0.145, 4.556], [13.845, 0.644, 6.178], [6.158, 4.918, 0.548], [0.476, 12.986, 12.539], [2.098, 2.525, 1.225], [7.046, 4.43, 4.865], [12.475, 13.075, 3.754], [2.837, 11.006, 5.371], [1.532, 8.329, 14.166], [14.7, 4.874, 5.965], [12.648, 0.569, 9.469], [3.919, 8.123, 2.449], [1.678, 1.866, 13.252], [4.158, 10.131, 0.484], [6.771, 12.13, 1.13], [11.864, 11.86, 0.048], [8.341, 9.138, 0.632], [3.097, 7.942, 11.544], [7.235, 11.36, 7.716], [10.145, 6.47, 5.331], [4.738, 14.89, 10.867], [11.619, 9.184, 3.078], [10.369, 3.366, 14.632], [2.743, 0.463, 6.327], [10.806, 1.137, 3.298], [1.492, 10.276, 8.655], [8.689, 14.283, 1.766], [2.416, 4.303, 8.967], [7.617, 9.414, 11.801]]}}, "run_times": ["melt and quench on a learned NEP in LAMMPS, and an anneal on PET-MAD-S 1.6, 6 runs (97 to 103 atoms): 985 to 1,357 s each on 4 vCPUs (AMD EPYC).", "r²SCAN+rVV10 relaxation in VASP, 6 runs (97 to 103 atoms): 1,513 to 4,142 s each on 16 vCPUs (AMD EPYC, Intel Xeon).", "r²SCAN response to a field in VASP, with no result, 3 runs: 101 to 16,566 s each on 16 vCPUs (AMD EPYC, Intel Xeon).", "r²SCAN+rVV10 elastic constants in VASP, 6 runs (97 to 103 atoms): 964 to 2,455 s each on 16 vCPUs (AMD EPYC, Intel Xeon).", "HSE06 levels in VASP, 4 runs (97 to 103 atoms): 163 to 347 s each on 16 vCPUs (AMD EPYC, Intel Xeon).", "r²SCAN optical spectrum in VASP, 4 runs (97 to 103 atoms): 557 to 2,065 s each on 16 vCPUs (AMD EPYC).", "r²SCAN response to a field in VASP (97 atoms): 7,166 s on 16 vCPUs (Intel Xeon)."]}